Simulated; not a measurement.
{"formula": "Ca5AuSn4", "space_group": "P4/mmm", "property": "optical response and colour of a metal", "method": {"name": "r²SCAN", "program": "dft", "known_error": "In our tests on 21 metals, its reflectance near 633 nm missed the measured one by 4 percentage points in the median, but by 19 to 28 in copper, TiN and AuAl₂, and in an earlier test by 38 in VN."}, "notes": ["The spectrum is that of independent particles, without local fields or spin–orbit coupling. The free electrons' damping isn't calculated, but taken as 0.1 eV. The transitions between bands are smeared by 0.1 eV, and their lifetimes, which would smooth peaks and dips, are left out.", "A reflectance is a flat surface's at normal incidence, and the colour is that of its mirror reflection in daylight. They and ε are means over polarisations. The film is free-standing and has that mean ε, and the sunlight is AM1.5G. The sphere is far smaller than the wavelength, and a value for a range is a mean over photon energy. The dip is the lowest clear local minimum from 390 to 750 nm, and its place is only rough.", "The lowest plasmon is taken as the first energy at which ε₁ rises through zero with an ε₂ under 2, or under 5 if that zero is sharp. The strongest peak of energy loss can lie far higher. Over 8 eV ε₁ often grazes zero, so the plasmon can be many eV wide, and another zero could have counted. Its energy hasn't been tested against measurement."], "structure": {"cell": {"a": 3.535, "c": 21.571}, "sites": [["Ca", "1a", 0, 0, 0], ["Ca", "2g", 0, 0, 0.2087], ["Ca", "2g", 0, 0, 0.4144], ["Au", "1d", 0.5, 0.5, 0.5], ["Sn", "2h", 0.5, 0.5, 0.1044], ["Sn", "2h", 0.5, 0.5, 0.3127]], "relaxed_in": "r²SCAN", "starting_structure": "a calculated one from the Alexandria database"}, "values": {"unscreened_plasma_energy_of_free_electrons_eV": 5.53, "least_unscreened_plasma_energy_over_polarisations_eV": 2.22, "polarisation_of_plasmon_and_onset": "across c", "lowest_plasmon_eV": 12.09, "interband_onset_eV": null, "reflectance_percent": {"450 nm": 40, "550 nm": 61, "633 nm": 69, "650 nm": 70}, "permittivity_at_633_nm": {"ε1": -7.8, "ε2": 10}, "dip_in_reflectance": {"wavelength_nm": 440, "reflectance_percent": 38}, "interband_ε2": {"0.5 eV": 41, "0.75 eV": 29, "1 eV": 21, "1.25 eV": 22, "1.5 eV": 13, "2 eV": 9.3, "3 eV": 8.7, "5 eV": 6.1}, "plasmonic_quality_−ε1/ε2_at_633_nm": 0.78, "colour_CIELAB": {"L*": 82, "a*": 2, "b*": 21, "C*": 21}, "sunlight_absorbed_by_an_opaque_piece_percent": 34, "daylight_through_a_10_nm_film_percent": 45, "width_of_hyperbolic_range_eV": 0.0, "absorption_of_a_small_sphere_in_water_um2_per_um3": {"400 to 700 nm": 29, "700 to 1350 nm": 3.6}, "mean_interband_ε2_from_800_to_2500_nm": 23}, "ground_state": {"method": "r²SCAN", "program": "dft", "energy_above_hull_meV_per_atom": 54, "magnetic_order": "none"}, "notes_on_the_results": {"notes": ["The free electrons' plasma energy is 5.53 eV (6.6 across c and 2.2 along c). The plasmon is given for light polarised across c, where the crystal conducts best. That polarisation's ε₁ first rises through zero at 2.83 eV, but with an ε₂ of 7.3 that is too damped to count as a plasmon. The lowest zero that is sharp, or has little loss, is the plasmon at 12.09 eV.", "Up to 8 eV, the mean ε₂ of the transitions between bands has a local peak of 9.0 at 3.2 eV. For light polarised across c, the ε₂ of the transitions between bands is already over 1 at 0.3 eV, the lowest energy that is looked at, so no onset is given. A clear window, in which it stays under 1 just above the plasmon, is looked for only where the plasmon lies under 5 eV.", "At 633 nm, by axis, ε is −11 + 6.0i across c and −1.3 + 18i along c. Depending on the polarisation, it reflects 77% across c and 53% along c, a contrast of 24 points.", "Between 0.5 and 5 eV, a small sphere of it in water absorbs with its most prominent peak at 2.48 eV, where its cross-section for each volume is 44 μm² per μm³ and ε is −3.3 + 4.7i for the polarisation that absorbs most. By 5 eV that cross-section has risen further, to 89. The sphere's plasmon needs ε₁ near −3.5 and a small ε₂.", "From 3.62 eV to 4.80 eV, ε₁ is negative for one polarisation and positive for another, and that is the widest of several such stretches. But to count as hyperbolic it has to be larger in size than ε₂ in both, and no such range is 0.05 eV wide. Within that stretch it comes nearest at 3.84 eV, where ε is −3.6 + 7.4i across c and 1.2 + 7.7i along c."]}, "run_times": {"this_property": ["r²SCAN single point with independent-particle optics (10 atoms, 242 k-points, 166 bands, k·p interpolation between the k-points): 1.9 min on 4 vCPUs (AMD EPYC)."]}}